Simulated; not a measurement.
{"formula": "KTc2Cl11", "space_group": "P-1", "property": "electric field gradients and quadrupole couplings", "method": {"name": "r²SCAN+rVV10", "program": "dft", "known_error": "In our tests on 74 crystals, none a known magnet or with a U, 83 quadrupole couplings lay typically 10% from the measured ones, but small ones can be far off, and in four salts with nearly degenerate d orbitals Fe's Mössbauer splittings were mostly 1.6 to 3 times too large."}, "notes": ["The gradients are for atoms at rest. Vzz is the tensor's principal value of largest size. A coupling is the size of eQVzz/h, for the isotope's tabulated quadrupole moment Q (Stone, IAEA, INDC(NDS)-0833, 2021). A site's number counts its element's sites in the structure's order.", "The gradients are those of the magnetic state, whose order, uneven filling of the orbitals or slight distortion can give a site a gradient or an asymmetry that the structure's symmetry forbids. Where it makes a site's atoms differ, the largest is given. An NQR line leaves out the hyperfine field of that order, which would split it.", "The remaining notes are on the crystal's structure and ground state.", "Without a U, r²SCAN+rVV10 can turn an insulating oxide or halide with moments into a metal.", "r²SCAN+rVV10 can give a metal moments that are too large, or that the real one lacks, and can choose the wrong order."], "caution": "The crystal's structure or ground state is in some doubt; see the notes after the results.", "structure": {"cell": {"a": 6.579, "b": 6.754, "c": 16.302, "alpha": 77.77, "beta": 76.66, "gamma": 80.62}, "sites": [["K", "2i", 0.2609, 0.2716, -0.0118], ["Tc", "2i", 0.1625, 0.6626, 0.4092], ["Tc", "2i", 0.3416, 0.8406, 0.8321], ["Cl", "2i", 0.0453, 0.4997, 0.3247], ["Cl", "2i", 0.0772, 0.6432, 0.8386], ["Cl", "2i", 0.1059, 0.1328, 0.8256], ["Cl", "2i", 0.0792, 0.9718, 0.3374], ["Cl", "2i", 0.2, 0.3224, 0.5028], ["Cl", "2i", 0.236, 0.7881, 0.987], ["Cl", "2i", 0.2569, 0.783, 0.5138], ["Cl", "2i", 0.4395, 0.8821, 0.688], ["Cl", "2i", 0.4059, 0.9719, 0.1535], ["Cl", "2i", 0.423, 0.4534, 0.1505], ["Cl", "2i", 0.4953, 0.6143, 0.3387]], "relaxed_in": "r²SCAN+rVV10", "starting_structure": "a guess, made by putting other elements into another crystal's structure, and relaxing or resizing it with learned potentials"}, "values": {"sites": {"K": {"Vzz_1e21_V_per_m2": -0.68, "asymmetry": 0.59, "isotope": "39K", "quadrupole_coupling_size_MHz": 0.996, "highest_NQR_line_MHz": 0.526}, "Tc1": {"Vzz_1e21_V_per_m2": -6.68, "asymmetry": 0.49, "isotope": "99Tc", "quadrupole_coupling_size_MHz": 20.8, "highest_NQR_line_MHz": 3.41}, "Tc2": {"Vzz_1e21_V_per_m2": 4.55, "asymmetry": 0.35, "isotope": "99Tc", "quadrupole_coupling_size_MHz": 14.2, "highest_NQR_line_MHz": 2.34}, "Cl1": {"Vzz_1e21_V_per_m2": 11.5, "asymmetry": 0.36, "Vzz_axis": "at 13° to its shortest bond (to Tc)", "isotope": "35Cl", "quadrupole_coupling_size_MHz": 22.6, "highest_NQR_line_MHz": 11.6}, "Cl2": {"Vzz_1e21_V_per_m2": 14.8, "asymmetry": 0.1, "Vzz_axis": "towards a neighbouring Tc", "isotope": "35Cl", "quadrupole_coupling_size_MHz": 29.3, "highest_NQR_line_MHz": 14.7}, "Cl3": {"Vzz_1e21_V_per_m2": 12.8, "asymmetry": 0.55, "Vzz_axis": "towards a neighbouring Tc", "isotope": "35Cl", "quadrupole_coupling_size_MHz": 25.3, "highest_NQR_line_MHz": 13.2}, "Cl4": {"Vzz_1e21_V_per_m2": 12.4, "asymmetry": 0.25, "Vzz_axis": "towards a neighbouring Tc", "isotope": "35Cl", "quadrupole_coupling_size_MHz": 24.5, "highest_NQR_line_MHz": 12.4}, "Cl5": {"Vzz_1e21_V_per_m2": -16.8, "asymmetry": 0.25, "Vzz_axis": "at 90° to its shortest bond (to Tc)", "isotope": "35Cl", "quadrupole_coupling_size_MHz": 33.1, "highest_NQR_line_MHz": 16.7}, "Cl6": {"Vzz_1e21_V_per_m2": 14.5, "asymmetry": 0.03, "Vzz_axis": "towards a neighbouring Tc", "isotope": "35Cl", "quadrupole_coupling_size_MHz": 28.7, "highest_NQR_line_MHz": 14.3}, "Cl7": {"Vzz_1e21_V_per_m2": 12.4, "asymmetry": 0.15, "Vzz_axis": "towards a neighbouring Tc", "isotope": "35Cl", "quadrupole_coupling_size_MHz": 24.5, "highest_NQR_line_MHz": 12.3}, "Cl8": {"Vzz_1e21_V_per_m2": 11.4, "asymmetry": 0.32, "Vzz_axis": "towards a neighbouring Tc", "isotope": "35Cl", "quadrupole_coupling_size_MHz": 22.4, "highest_NQR_line_MHz": 11.4}, "Cl9": {"Vzz_1e21_V_per_m2": 13.9, "asymmetry": 0.47, "Vzz_axis": "towards a neighbouring Tc", "isotope": "35Cl", "quadrupole_coupling_size_MHz": 27.5, "highest_NQR_line_MHz": 14.2}, "Cl10": {"Vzz_1e21_V_per_m2": 13.4, "asymmetry": 0.4, "Vzz_axis": "towards a neighbouring Tc", "isotope": "35Cl", "quadrupole_coupling_size_MHz": 26.5, "highest_NQR_line_MHz": 13.6}, "Cl11": {"Vzz_1e21_V_per_m2": 13.8, "asymmetry": 0.48, "Vzz_axis": "towards a neighbouring Tc", "isotope": "35Cl", "quadrupole_coupling_size_MHz": 27.2, "highest_NQR_line_MHz": 14.1}}}, "ground_state": {"method": "r²SCAN+rVV10", "program": "dft", "energy_above_hull_meV_per_atom": 28, "magnetic_order": "ferromagnetic", "kind_of_order_is_decided_in_this_method": false}, "notes_on_the_results": {"notes": ["By Löwdin's projections, Cl2's p orbital along the axis of Vzz holds 1.62 electrons, and the two across it 1.89 each on average; Cl5's p orbital along the axis of Vzz holds 1.94 electrons, and the two across it 1.70 each on average; Cl6's p orbital along the axis of Vzz holds 1.66 electrons, and the two across it 1.92 each on average. These counts move charge from anions to cations, so they compare only between sites with like neighbours, and to about 0.03 electron. In our tests such counts followed large changes of a gradient, but not always those of about 10%.", "At K, Tc1 and Tc2, a coarser mesh of k-points may change the gradient by up to a quarter, or by 0.04 × 10²¹ V/m² where it is small.", "The remaining notes are on the crystal's structure and ground state.", "The crystal's relaxation moved far from the starting structure.", "The magnetic order is undecided, since the lowest states are too close to rank with confidence.", "The ground state's Fermi level lies about 0.3 eV below a gap of about 0.7 eV, with 4 holes between them for every 28 atoms."]}, "run_times": {"this_property": ["r²SCAN+rVV10 single point with electric field gradients, 2 runs (28 atoms, spin-polarised): 74 s (84 k-points) and 2.0 min (168 k-points) on 16 vCPUs (AMD EPYC).", "r²SCAN+rVV10 single point (28 atoms, 160 k-points, spin-polarised): 8.2 min on 16 vCPUs (Intel Xeon).", "Together these used 3.1 vCPU-hours."]}}